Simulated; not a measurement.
{"film": "amorphous In–Ga–Zn oxide (In:Ga:Zn = 3:2:1)", "defect": "two H in an oxygen vacancy", "method": "Plane-wave PAW DFT in VASP 6.6.1, with the potentials In_d, Ga_d_GW, Zn, O and H, at 450 eV, in a periodic amorphous cell of about 72 metal atoms, made self-consistent at the one k-point (¼, ¼, ¼). Each run begins with a rough one in PBEsol, which in a charged cell gives a BRMIX warning, as it starts from neutral atoms. Every run is a single point at a structure that r²SCAN relaxed in our DFT code, in a cell that a learned potential had quenched. A defect's structure is a minimum from a search about one site. It needn't be the lowest there, nor its charge the stable one. The cell has one defect for about 100 O, and a uniform background cancels any charge. Its O are matched to the perfect film's by the least movement, which also names any vacant site, and a distance from the defect is from the nearest of that site and its H. r²SCAN and LAK are meta-GGAs, and HSE06 is a screened hybrid. A shift is a core electron's binding energy, as XPS sees it, less its element's mean in the perfect cell. An initial-state shift has no hole, and is that of the depth of r²SCAN's 1s level, for the metals too. A shift with the hole comes from the cost in total energy of taking an electron from one atom's O 1s, In 3d, Ga 2p or Zn 2p shell and out of the cell, while the valence electrons relax, without spin, and the atoms and the other core electrons are held. That cost less the 1s level's depth is set against its mean over eight O, or two atoms of that metal, drawn at random from the perfect cell, and the difference is added to the initial-state shift. A defect's cell is aligned with the perfect one on the levels of the half of the atoms that lie furthest from the defect. The atoms described are any hydroxyl's O, the nearest metal to any H on metal and, where electrons are trapped, the nearby metal or pair of metals whose spheres gain most s electrons in r²SCAN. Beside an H, those must also match the metals that hold the electrons in our DFT code. If that leaves no O or no metal, the most changed one is added, which is that within 4 Å whose 1s level the defect moves most, up or down. In, Ga and Zn count as bonded to O within 2.65, 2.35 and 2.5 Å, and to H within 2.45, 2.2 and 2.25, and H to O within 1.3. Sites with no such form, which can be most of them, give no value. Two sites that lead to one form count once, and a quantity is over those that have it in all its methods.", "film's_making": "The film is modelled by 8 cubic, periodic and stoichiometric cells of 174 atoms, with no surface and no hydrogen of their own. A learned potential cooled each from a melt, at 10 K/ps from 1,900 to 700 K, at no pressure. r²SCAN relaxed the cells to zero pressure, though a cube keeps a shear stress of about 1 GPa, and aged them: it put a vacancy (neutral, and +2) or a proton at each O, or a hydride beside each metal atom, relaxed, undid that and relaxed again, and kept any form that was over 0.04 eV lower with no O–O or metal–metal bond. A wider search can still find lower ones. A sputtered or ALD film isn't made so, and its structure may differ.", "known_errors": "An initial-state shift can have the wrong sign beside a defect: in our first 450 or so defects, r²SCAN's hole added 0.4 to 1.0 eV at a hydroxyl, and took 0.3 to 1.0 eV from a metal with trapped electrons, 0.2 ± 0.1 from a hydride's metal and 0.1 ± 0.2 from an O beside a vacancy. Beside a charged defect that was alone, with no free carriers, the shifts would be roughly 0.2 eV higher for each positive charge and lower for each negative one, which can be 100% of them, and that isn't added. The few drawn atoms leave the zero of the shifts with a hole unsure by about 0.04 eV, or 8% of a shift of 0.5 eV. In five defects' cells, a cutoff of 600 eV or four k-points moved r²SCAN's shifts by at most 0.01 eV, or 2% of their mean size. Between gases, such shifts were within about 5% of those of PySCF with all electrons, though each metal had only two or three gases. No larger cell was tried, and no second code has repeated a film.", "lab_check": "Against hydroxyls' measured O 1s shifts in eight crystalline hydroxides and oxyhydroxides, r²SCAN's were 14% (0.16 eV) off on average, mostly too small, which passes our bar of 25%. LAK's and HSE06's were 12% off. In amorphous InGaZnO₄, ZnGa₂O₄ and ZnAl₂O₄, seven separations of O 1s from a metal's line, less the same in that metal's own oxide, were 92% (0.23 eV) off in r²SCAN, which misses that bar, though the sources themselves scatter by 0.1 to 0.3 eV. The shifts of metal–metal bonds in GaSe and InSe had the right sign and were 33% too small, but are too few for a test. No shift at a vacancy or a hydride was checked.", "summary_of": "XPS shifts", "density_g/cm³": 6.15, "cells": 8, "the Ga 2p shift of the nearest metal to an H on metal at charge +2, with the hole, in eV": {"values": 4, "mean": {"r²SCAN": 0.23, "LAK": 0.24, "HSE06": 0.23}, "standard_deviation": {"r²SCAN": 0.1, "LAK": 0.12, "HSE06": 0.12}, "least": {"r²SCAN": 0.09, "LAK": 0.06, "HSE06": 0.06}, "most": {"r²SCAN": 0.3, "LAK": 0.32, "HSE06": 0.32}}, "the Ga 2p shift of the nearest metal to an H on metal at charge 0, with the hole, in eV": {"values": 9, "how_many_of_those_are_of_a_form_that": {"leaves a lasting rearrangement of the film": 4}, "mean": {"r²SCAN": -0.02, "LAK": -0.02, "HSE06": -0.02}, "standard_deviation": {"r²SCAN": 0.14, "LAK": 0.13, "HSE06": 0.14}, "least": {"r²SCAN": -0.18, "LAK": -0.18, "HSE06": -0.19}, "most": {"r²SCAN": 0.23, "LAK": 0.23, "HSE06": 0.25}}, "the In 3d shift of the nearest metal to an H on metal at charge 0, with the hole, in eV": {"values": 6, "mean": {"r²SCAN": -0.07, "LAK": -0.08, "HSE06": -0.09}, "standard_deviation": {"r²SCAN": 0.45, "LAK": 0.48, "HSE06": 0.47}, "least": {"r²SCAN": -0.72, "LAK": -0.78, "HSE06": -0.74}, "most": {"r²SCAN": 0.63, "LAK": 0.65, "HSE06": 0.66}}, "the O 1s shift of a hydroxyl's O at charge +2, with the hole, in eV": {"values": 8, "mean": {"r²SCAN": 1.66, "LAK": 1.79, "HSE06": 1.68}, "standard_deviation": {"r²SCAN": 0.33, "LAK": 0.35, "HSE06": 0.35}, "least": {"r²SCAN": 1.0, "LAK": 1.09, "HSE06": 1.0}, "most": {"r²SCAN": 1.99, "LAK": 2.15, "HSE06": 2.03}, "mean_by_the_atom's_neighbours,_or_for_a_hydroxyl's_H_by_its_O's": {"In2Ga (3 values)": {"r²SCAN": 1.6, "LAK": 1.74, "HSE06": 1.62}, "InGa (4 values)": {"r²SCAN": 1.86, "LAK": 2.01, "HSE06": 1.89}}}, "the O 1s shift of the most changed O within 4 Å at charge 0, with the hole, in eV": {"values": 8, "how_many_of_those_are_of_a_form_that": {"leaves a lasting rearrangement of the film": 2}, "mean": {"r²SCAN": -0.09, "LAK": -0.09, "HSE06": -0.09}, "standard_deviation": {"r²SCAN": 0.6, "LAK": 0.62, "HSE06": 0.61}, "least": {"r²SCAN": -0.87, "LAK": -0.91, "HSE06": -0.89}, "most": {"r²SCAN": 1.0, "LAK": 1.03, "HSE06": 1.03}}, "the change from the perfect film in the mean initial-state shift of the O other than a hydroxyl's within 4 Å of the defect at charge +2, in eV": {"values": 8, "mean": {"r²SCAN": 0.2}, "standard_deviation": {"r²SCAN": 0.07}, "least": {"r²SCAN": 0.04}, "most": {"r²SCAN": 0.26}}, "the change from the perfect film in the mean initial-state shift of the O within 4 Å of the defect at charge 0, in eV": {"values": 8, "how_many_of_those_are_of_a_form_that": {"leaves a lasting rearrangement of the film": 2}, "mean": {"r²SCAN": 0.04}, "standard_deviation": {"r²SCAN": 0.15}, "least": {"r²SCAN": -0.13}, "most": {"r²SCAN": 0.36}}, "the change from the perfect film in the number of the cell's O other than a hydroxyl's with an initial-state shift of over +0.8 eV at charge +2": {"values": 8, "mean": {"r²SCAN": 0.88}, "standard_deviation": {"r²SCAN": 1.13}, "least": {"r²SCAN": 0.0}, "most": {"r²SCAN": 3.0}}, "the change from the perfect film in the number of the cell's O with an initial-state shift of over +0.8 eV at charge 0": {"values": 8, "how_many_of_those_are_of_a_form_that": {"leaves a lasting rearrangement of the film": 2}, "mean": {"r²SCAN": 0.75}, "standard_deviation": {"r²SCAN": 1.39}, "least": {"r²SCAN": 0.0}, "most": {"r²SCAN": 4.0}}}